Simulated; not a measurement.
{"formula": "Hf3MnRu4", "space_group": "P4/mmm", "property": "Bader charges", "method": {"name": "r²SCAN, with Bader's analysis of the density", "program": "our DFT code", "known_error": "In our tests on over 100 crystals, our DFT code's and VASP's mean charges of an element differed by 0.01 e in the median, and by about 0.3 e at most, in perchlorates, where our DFT code's match a calculation with all the electrons."}, "notes": ["Sites are numbered by element in the order of the structure's list, and are given only where an element's atoms differ by 0.05 e or more.", "A Bader charge is not an oxidation state: in a salt it's usually smaller, and in an alloy it also counts how the atoms share the space.", "Our own script averages the atoms' charges, and gives any maximum of the density on a bond between two like atoms of a non-metal or metalloid to those atoms.", "Electrons between the atoms, as in an electride, count as an atom's unless the density has a maximum there.", "The values leave out spin–orbit coupling.", "The remaining notes are on the crystal's structure and ground state.", "A non-collinear magnetic order, of which none was calculated, may be lower.", "r²SCAN can give a metal moments that are too large, or that the real one lacks, and can choose the wrong order."], "structure": {"cell": {"a": 3.206, "c": 12.548}, "sites": [["Hf", "1a", 0, 0, 0], ["Hf", "2g", 0, 0, 0.2607], ["Mn", "1b", 0, 0, 0.5], ["Ru", "2h", 0.5, 0.5, 0.1277], ["Ru", "2h", 0.5, 0.5, 0.3829]], "relaxed_in": "r²SCAN", "starting_structure": "a calculated one from the Alexandria database"}, "values": {"mean_charges_e": {"Hf": 1.57, "Mn": 0.66, "Ru": -1.35}, "charges_of_unlike_sites_e": {"Ru1": -1.51, "Ru2": -1.18}, "mean_basin_volumes_Å3": {"Hf": 12.6, "Mn": 11.4, "Ru": 20.0}}, "ground_state": {"method": "r²SCAN", "program": "our DFT code", "energy_above_hull_meV_per_atom": 27, "magnetic_order": "antiferromagnetic"}, "run_times": {"this_property": ["Our DFT code, r²SCAN single point with Bader charges (32 atoms, 168 k-points, spin-polarised): 2.2 min on 16 vCPUs (AMD EPYC)."]}}